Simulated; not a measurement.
{"formula": "NaSn2F5", "space_group": "P4_2/nbc", "property": "band gap", "method": {"name": "HSE06, without phonons or spin–orbit coupling, but for the values that name the coupling", "program": "dft"}, "notes": ["The change that spin–orbit coupling makes to the gap is from HSE06 made self-consistent with it."], "structure": {"origin_choice": 2, "cell": {"a": 9.021, "c": 13.536}, "sites": [["Na", "4a", 0.25, 0.25, 0], ["Na", "4c", 0.25, 0.25, 0.25], ["Sn", "16k", 0.0698, 0.5855, 0.1181], ["F", "8j", 0.5589, 0.5589, 0.25], ["F", "16k", 0.0376, 0.1179, 0.9507], ["F", "16k", 0.0988, 0.1569, 0.3636]], "relaxed_in": "r²SCAN", "starting_structure": "a measured one from the Crystallography Open Database"}, "values": {"band_gap_eV": 4.47, "gap_type": "direct", "valence_top_at": "Γ", "conduction_bottom_at": "Γ", "least_direct_gap_eV": 4.47, "band_gap_with_spin_orbit_eV": 4.46, "least_direct_gap_with_spin_orbit_eV": 4.46}, "ground_state": {"method": "r²SCAN", "program": "dft", "energy_above_hull_meV_per_atom": 0, "band_gap_eV": 3.85, "band_gap_with_spin_orbit_eV": 3.83, "magnetic_order": "none"}, "notes_on_the_results": {"on_the_method": {"known_error": "In our tests on ten ionic halides to which it gave 4 to 6 eV, HSE06 was 1.1 to 2.6 eV narrower than the measured band gap."}}, "run_times": {"this_property": ["HSE06 single point with band energies (64 atoms, 4 k-points, bands at 3 k-points): 53 s on 32 vCPUs (Intel Xeon).", "HSE06 single point (64 atoms, 4 k-points): 48 s on 32 vCPUs (Intel Xeon).", "HSE06+SOC single point (64 atoms, 4 k-points): 5.3 min on 32 vCPUs (Intel Xeon).", "Together these used 3.8 vCPU-hours."]}}